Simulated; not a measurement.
{"formula": "SrPtIn2", "space_group": "Cmcm", "property": "phonon-limited electrical resistivity", "method": {"name": "Harmonic phonons and their coupling to the electrons by linear response in PBEsol, with spin–orbit coupling, and then the Boltzmann equation, whose result our own script scales to the converged plasma energy", "program": "dft", "known_error": "In our tests on 16 heavy metals it gave 0.6 to 1.3 times the measured resistivities, and typically 0.85 times."}, "notes": ["The mesh of phonons stands for a supercell 13 Å wide. The electrons' smearing of 0.4 eV, with which the phonons were calculated, can hide a weak charge-density wave. For the sums over the Fermi surface, the phonons and their coupling were interpolated onto a much denser mesh.", "The resistivity that is given without an axis is the inverse of the conductivity's mean over directions, the mean free path is a mean too, and the plasma energy a root mean square.", "In our tests on 19 superconductors, which were without spin–orbit coupling, λ in PBEsol missed the value inferred from experiment by a factor of 1.4 on average.", "It's in PBEsol since we don't run r²SCAN's linear response with spin–orbit coupling."], "caution": "Some of these results are doubtful; see the notes after them.", "values": {"resistivity_300K_microohm_cm": 23, "resistivity_by_axis_300K_microohm_cm": {"a": 21, "b": 30, "c": 19}, "resistivity_rise_300K_percent_per_K": 0.34, "resistivity_77K_microohm_cm": 4.6, "resistivity_of_8nm_wire_along_best_of_three_axes_300K_microohm_cm": 38, "current_weighted_mean_free_path_300K_nm": 9.1, "drude_lifetime_300K_fs": 14, "electronic_thermal_conductivity_by_wiedemann_franz_300K_W_per_m_K": 33, "plasma_energy_eV": 4.0, "plasma_energy_by_axis_eV": {"a": 4.2, "b": 3.5, "c": 4.3}, "root_mean_square_fermi_speed_1e6_m_per_s": 0.58, "states_of_both_spins_at_fermi_level_per_eV_per_atom": 0.43, "electron_phonon_coupling_lambda": 0.31, "transport_electron_phonon_coupling": 0.32, "phonon_energy_below_which_half_of_the_transport_coupling_lies_meV": 11, "phonon_energy_below_which_half_of_the_resistivity_at_77K_lies_meV": 9.7}, "structure": {"cell": {"a": 4.492, "b": 11.007, "c": 7.953}, "sites": [["Sr", "4c", 0, 0.0606, 0.25], ["Pt", "4c", 0, 0.7796, 0.25], ["In", "8f", 0, 0.3469, 0.0542]], "relaxed_in": "r²SCAN", "starting_structure": "a calculated one from the Materials Project"}, "ground_state": {"method": "r²SCAN", "program": "dft", "energy_above_hull_meV_per_atom": 0, "magnetic_order": "none"}, "notes_on_the_results": {"notes": ["The values aren't for the structure given, but for the one to which it relaxes again in PBEsol without spin–orbit coupling, where its volume is 3.2% smaller.", "In μΩ cm, the resistivity is 1207 times the transport coupling, λ_tr, over the square of the plasma energy in eV, times 0.98 for how fully 300 K excites the phonons, and times 0.96 for the rest: the current favours the states that scatter least, and the bands change within kT of the Fermi level. The rise with temperature and the value at 77 K are by Ziman's formula, which at 77 K lay 10 to 80% above the full Boltzmann equation in our tests.", "The wire is a square one along c, the best of three directions at right angles, whose walls scatter every electron diffusely. Wires in other directions may differ: in our two tests on cubic metals, they gave up to 7% more in NiAl, and about twice as much in ReO₃.", "The mean free path isn't scaled to the converged plasma energy, and its convergence with the mesh for the Fermi surface wasn't checked. With an eighth of the points on the mesh for the Fermi surface, the resistivity comes out within 1%, and the wire's differs by 1%. The full mesh's density of states is within 3% of the converged one. The phonons' own mesh wasn't refined. At q = (0, 0, 0.5), q = (0, 1, 0.5) and q = (0.5, 0.5, 0) in the reciprocal axes of the cell that is given, where a distortion would double the primitive cell, the phonons are merely interpolated, so an instability there could be missed."]}, "run_times": {"this_property": ["PBEsol single point, 2 runs (8 atoms): 6 s (48 k-points) and 16 s (540 k-points) on 4 vCPUs (AMD EPYC).", "PBEsol relaxation (8 atoms, 240 k-points, 6 steps): 15 s on 4 vCPUs (AMD EPYC).", "PBEsol relaxation (8 atoms, 540 k-points, 4 steps): 10 s on 16 vCPUs (AMD EPYC).", "PBEsol+SOC DFPT electron–phonon coupling with its ground state, Boltzmann resistivity and Eliashberg equations (8 atoms, 96 k-points, 12-point q-mesh, 2,592-point fine k- and q-mesh): 3.8 h on 60 vCPUs (AMD EPYC).", "Together these used 231 vCPU-hours."]}}